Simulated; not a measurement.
{"formula": "Mg2Cd3Se5", "space_group": "I-4m2", "property": "point defect", "of": {"defect": "Li on Cd's site", "site": ["Cd", "4e", 0, 0, 0.1984]}, "method": {"name": "HSE06 supercell at one k-point, with the atoms held where r²SCAN+rVV10 left them after a search in PBEsol, and corrected for its size", "program": "VASP 6.6.1, with our DFT code for the band gap and the permittivities, and pydefect 0.10.1 for the correction", "known_error": "Only two deep acceptors' levels were checked, which were 0.06 and 0.13 eV deeper than measured; it binds localised holes less deeply than our study in r²SCAN, by up to 2 eV in the widest gaps."}, "notes": ["This Li has no valence electron left to give once the defect's charge is −1, so at +1 the further holes are on the host's atoms. Only the nearest neighbours are listed, so longer bonds may be left out.", "The remaining notes are on the crystal's structure and ground state.", "The gap in r²SCAN+rVV10 is typically 20 to 30% too narrow, by our tests."], "caution": "Some of these results are doubtful; see the notes after them.", "structure": {"cell": {"a": 4.272, "c": 30.034}, "sites": [["Mg", "4e", 0, 0, 0.4008], ["Cd", "2a", 0, 0, 0], ["Cd", "4e", 0, 0, 0.1984], ["Se", "2c", 0, 0.5, 0.25], ["Se", "4f", 0, 0.5, 0.0518], ["Se", "4f", 0, 0.5, 0.6466]], "relaxed_in": "r²SCAN+rVV10", "starting_structure": "a calculated one, made by putting other elements into a structure from the Materials Project or the Crystallography Open Database and relaxing it with the learned potential PET-OMat"}, "values": {"host_band_gap_eV": 2.25, "stable_charges": null, "transition_levels": [{"charges": "+1/-1", "above_valence_band_eV": null, "below_conduction_band_eV": null}]}, "ground_state": {"method": "r²SCAN+rVV10", "program": "our DFT code", "energy_above_hull_meV_per_atom": 12, "magnetic_order": "none"}, "notes_on_the_results": {"notes": ["Charges from +1 to −1 were calculated, in a supercell of 50 atoms whose images lie 9.6 Å apart. There, at one mean-value k-point, away from Γ, VASP relaxed ten defect structures with PBEsol, and then, with r²SCAN+rVV10, the best at each charge that the defect held. A relaxation stops, often at its first step in the second functional, once it is predicted to gain under 4 meV more in the first or 8 meV in the second, and that gain is counted. One that runs out of steps may have up to 50 meV left. The size correction (after Kumagai and Oba) uses a static permittivity of 8.2 to 8.4 by axis. Of two sites it is on the one that is lowest at a charge of −1, by 0.02 eV in PBEsol. Its other charges were started only there, and on another site its levels may differ.", "VASP then ran HSE06 on four of the defect's structures and on the perfect cell, with the atoms held. Those are the states that were stable in r²SCAN or might become so, and the hybrid hasn't tested any other charge. The valence-band top is the perfect cell's highest level, moved by r²SCAN's step from its k-point to the true top, and the gap of 2.3 eV is HSE06's by our DFT code.", "As the Fermi level rises through the gap, the defect's charge seems to go from +1 to −1. (+1/−1) isn't settled: at a charge of 0, the study in r²SCAN, with self-interaction taken out, traps its hole, and the hybrid binds it less than that study does, and by under 0.6 eV if at all, on a structure from that study. Whatever that state's energy, the charges +1 and −1 cross 0.37 eV above the valence-band top and 1.88 eV below the conduction-band bottom, so the acceptor level is at least that deep. The charge of +1 may not be stable at all, since the state at a charge of 0 may lie lower.", "Counting from the valence-band top, the study from r²SCAN+rVV10's energies, in the same gap, has (0/−1) at 0.42 eV. That study's energy at a charge of 0 isn't plain r²SCAN's, whose self-interaction tends to spread a carrier. The trapped hole's energy is taken from its orbital, as calculated in the same structure without that carrier.", "At a charge of −1, it has 4 Se at 2.54 Å, where Cd had 4 Se at 2.64 Å. At a charge of +1, it has 4 Se at 2.42 to 2.58 Å, where Cd had 4 Se at 2.64 Å, and lies 0.5 Å off the site, and 2 Se atoms have moved 1.0 Å off their sites, and two Se have formed a bond of 2.42 Å.", "With self-interaction taken out, the study in r²SCAN traps a hole 0.42 eV from the valence-band top, at a charge of 0. Methods can differ by half an eV or more on such a carrier, even on one structure.", "These further numbers aren't settled. A state at a charge of 0 isn't counted, since a carrier is bound less than in r²SCAN with its self-interaction taken out. If it is counted, then by HSE06's own states, at +1, 0 and −1, the metastable (0/−1) lies 0.15 eV above the valence-band top. At a charge of 0 another structure lies 0.05 eV lower, but there a carrier has a wide orbital, which in so small a cell gains too much by exchange with itself.", "No starting structure put a second hole into the first one's distortion, so a state with two may lie lower than any here, which would deepen its level or add one."]}, "run_times": {"this_property": ["Our DFT code, r²SCAN single point, 2 runs (10 atoms): 13 s (49 k-points) and 19 s (144 k-points) on 4 vCPUs (AMD EPYC).", "Our DFT code, r²SCAN single point with band energies, 2 runs (10 atoms, 49 k-points): 12 s (bands at 3 k-points) and 20 s (bands at 33 k-points) on 4 vCPUs (AMD EPYC).", "Our DFT code, HSE06 single point (10 atoms, 49 k-points): 53 s on 16 vCPUs (AMD EPYC).", "Our DFT code, r²SCAN single point with band energies (10 atoms, 81 k-points, bands at 4 k-points): 10 s on 4 vCPUs (Intel Xeon 6975P-C).", "Our DFT code, r²SCAN DFPT Γ-point phonons, permittivity and Born charges with their ground state (10 atoms, 81 k-points, further k-points of its own for the field's response): 3.2 min on 4 vCPUs (Intel Xeon 6975P-C).", "pydefect, finite-size charge corrections, 18 runs: 2 to 3 s each on 4 vCPUs (AMD EPYC), summing to 41 s.", "Its runs, timed or not, include those on the perfect crystal, and the semilocal search for the defect's structures."]}}